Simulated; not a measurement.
{"formula": "CaFe2F10", "space_group": "Pc", "property": "relaxed structure and formation energy", "method": {"name": "r²SCAN+U (U = 2.5 eV on Fe)", "program": "dft", "known_error": "On oxides and halides with a U in our tests, it missed measured formation enthalpies by 0.03 eV per atom and volumes by 1% on average. Its competing phases and elements may have used one too. Put on one zero, their energies agreed within 0.13 meV per atom in nine of ten, but about one magnetic run in fifty ended in another state."}, "notes": ["The hull is built from a list of measured and predicted phases of these elements, in the same method. Most of those were relaxed by a learned potential and then loosely by DFT, which in a few left the potential's cell as it was.", "The energies of the metals with a U, and of O₂, F₂ and Cl₂, each have a shift that is fitted to measured formation enthalpies.", "In our tests on fluorides of Cr and Co, the method favoured the metal's higher valence by about 0.2 eV per metal atom, which bears on the energy above the hull.", "A label such as Fe1 counts that element's sites, in the structure's order.", "The formation energy is relative to fcc Ca, Fe's fitted energy and F₂'s fitted energy.", "Our list of phases has no other structure of this formula, so none was compared.", "In our tests on five chlorides and bromides, the gap in r²SCAN with a U was up to 1.5 eV too narrow. We have tested no fluoride, whose gap may be several eV too narrow.", "r²SCAN+U can choose the wrong magnetic order, or give one to a crystal that really has none."], "caution": "Some of these results are doubtful; see the notes after them.", "values": {"formation_energy_eV_per_atom": -2.607, "energy_above_hull_meV_per_atom": 8, "band_gap_eV": 1.44, "gap_is_direct": false, "least_direct_gap_eV": 1.47, "density_g_per_cm3": 3.03, "volume_Å3_per_atom": 14.42, "magnetic_order": "antiferromagnetic", "kind_of_order_is_decided_in_this_method": true, "net_moment_μB_per_formula_unit": 0.0, "dimensions_of_bonding": 3, "is_polar": true, "nearest_neighbours_Å": {"Fe–F": 1.72, "Ca–F": 2.25}, "neighbours": {"Ca": "7 F at 2.25 to 2.42 Å", "Fe1 and Fe2": "6 F at 1.72 to 1.99 Å [FeF₆ octahedron, uneven bonds, angles 82 to 96°]", "F1, F2, F5, F8, F9 and F10": "1 Fe at 1.78 to 1.82 Å and 1 Ca at 2.25 to 2.40 Å", "F3 and F6": "1 Fe at 1.72 Å", "F4": "2 Fe at 1.98 and 1.99 Å (148° apart) and 1 Ca at 2.42 Å", "F7": "2 Fe at 1.96 and 1.98 Å (151° apart)"}, "shortest_distances_of_other_pairs_Å": {"Ca–Fe": 3.47, "Fe–Fe": 3.81}, "lowest_mixture_of_other_formulas": [{"formula": "CaFeF6", "space_group": "C2/c", "share_of_atoms": 0.615, "formation_energy_eV_per_atom": -2.931, "structure_is_from": "our own calculations"}, {"formula": "FeF3", "space_group": "R-3c", "share_of_atoms": 0.308, "formation_energy_eV_per_atom": -2.638, "structure_is_from": "the Materials Project"}, {"formula": "F2", "share_of_atoms": 0.077}], "energy_above_that_mixture_meV_per_atom": 8}, "structure": {"cell": {"a": 5.332, "b": 9.902, "c": 7.626, "beta": 111.4}, "sites": [["Ca", "2a", 0, 0.2354, 0], ["Fe", "2a", 0.3495, 0.0082, 0.3514], ["Fe", "2a", 0.5781, 0.498, 0.6271], ["F", "2a", 0.0707, 0.1236, 0.2931], ["F", "2a", 0.119, 0.1272, 0.7597], ["F", "2a", 0.2952, 0.4019, 0.5893], ["F", "2a", 0.3278, 0.0545, 0.092], ["F", "2a", 0.3734, 0.3537, 0.0296], ["F", "2a", 0.5686, 0.1378, 0.4524], ["F", "2a", 0.5816, 0.4496, 0.3788], ["F", "2a", 0.628, 0.1045, 0.8846], ["F", "2a", 0.7944, 0.3586, 0.7378], ["F", "2a", 0.8687, 0.3984, 0.1611]], "relaxed_in": "r²SCAN+U (U = 2.5 eV on Fe)", "before_relaxation": {"source": "a calculated one from the Materials Project", "space_group": "Pc", "cell": {"a": 5.256, "b": 9.953, "c": 7.515, "beta": 111.28}, "sites": [["Ca", "2a", 0, 0.2362, 0], ["Fe", "2a", 0.3517, 0.01, 0.3552], ["Fe", "2a", 0.5672, 0.4964, 0.616], ["F", "2a", 0.0653, 0.1222, 0.2973], ["F", "2a", 0.1243, 0.1248, 0.7544], ["F", "2a", 0.2744, 0.4072, 0.5816], ["F", "2a", 0.3373, 0.0663, 0.0958], ["F", "2a", 0.3722, 0.3541, 0.0098], ["F", "2a", 0.5669, 0.1387, 0.4677], ["F", "2a", 0.567, 0.4373, 0.3675], ["F", "2a", 0.6383, 0.0969, 0.8808], ["F", "2a", 0.7762, 0.3572, 0.7375], ["F", "2a", 0.8683, 0.4072, 0.1511]]}}, "notes_on_the_results": {"notes": ["DFT reaches this structure both by itself and after a learned potential has taken the relaxation's first steps. No distortion of lower symmetry was looked for, except any that an order of spins or orbitals brings, so the crystal may be unstable against one.", "Through its 7 F, Ca shares edges with 2 Fe, and corners with 4 Fe. Through its 6 F, Fe1 shares edges with 2 Ca, and corners with 1 Ca and 2 Fe (Fe–F–Fe 148°). Through its 6 F, Fe2 shares corners with 3 Ca and 2 Fe (Fe–F–Fe 151°).", "Occupations of the d shells' natural orbitals, out of 1 for each spin, with U = 2.5 eV on Fe: Fe1, majority 0.99 × 3, 0.98, 0.60 and minority 0.35, 0.24, 0.18, 0.16, 0.12; Fe2, majority 0.99 × 3, 0.98, 0.59 and minority 0.34, 0.26, 0.17, 0.15, 0.12.", "The electrons with a U may settle in several states, and this is the lowest that a search found in this cell.", "The band gap is indirect, from the zone-boundary point k = (0.5, 0.5, −0.5) to the zone-boundary point k = (0.5, 0, 0). The least direct gap lies at the zone-boundary point k = (0.5, 0, −0.5). Here k is in the reciprocal axes of the conventional cell."]}, "run_times": {"relaxation_and_ground_state": ["The learned potential PET-OMat, first guess at the structure, which DFT may not use (26 atoms): 16 s on 4 vCPUs (AMD EPYC).", "r²SCAN+U single point, 28 runs (spin-polarised): from 15 s (26 atoms, 36 k-points) to 90 s (26 atoms, 108 k-points) on 16 vCPUs (AMD EPYC), summing to 15 min.", "r²SCAN+U single point, 3 runs (26 atoms, light settings): from 21 s (12 k-points, spin-polarised) to 33 s (40 k-points) on 4 vCPUs (AMD EPYC), summing to 80 s.", "r²SCAN+U search for the lowest filling of the orbitals, 3 runs (26 atoms, 6 k-points, spin-polarised, light settings): 26 to 57 s each on 4 vCPUs (AMD EPYC), summing to 2.2 min.", "r²SCAN+U relaxation, 3 runs (26 atoms, spin-polarised): from 30 s (36 k-points, 3 steps) to 62 s (48 k-points, 7 steps) on 16 vCPUs (AMD EPYC), summing to 2.5 min.", "r²SCAN+U single point with band energies, 2 runs (26 atoms, 108 k-points, spin-polarised): 2.5 min (bands at 73 k-points) and 2.7 min (bands at 108 k-points) on 16 vCPUs (AMD EPYC).", "Together these used 6.3 vCPU-hours."]}}